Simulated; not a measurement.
{"formula": "ZnAu2(CN)4", "space_group": "C2/c", "property": "surface energy and band edges", "of": {"face": "(1 1 0)", "terminations": ["C (out of AuC3N2), with N at 0.74 Å, Au at 0.82 Å, N at 0.91 Å, C at 1.31 Å, AuC3N2 at 1.68 Å and N at 1.90 Å beneath it as cut", "C, with AuC2N2 (out of AuC3N2) at 0.37 Å and N at 0.59 Å beneath it as cut"]}, "method": {"name": "r²SCAN on a slab", "program": "dft"}, "notes": ["The cut isn't flat, but goes round some atoms.", "The cut breaks 1.8 Au–C (1.97 Å) and 0.9 Zn–N (1.95 Å) bonds per nm², for the two new faces together.", "The slab's two sides differ, so its energy and stress are their means, and any pair of numbers is in the order of the terminations.", "The slab is bare and stoichiometric. A learned potential (PET-OMat) chose its cut.", "The values leave out spin–orbit coupling.", "The remaining notes are on the crystal's structure and ground state.", "A real form can lie above another if it is made at high pressure or temperature. DFT can also misrank two forms, as r²SCAN puts rutile above anatase, and hcp Co above bcc.", "The gap in r²SCAN is typically 20 to 30% too narrow, by our tests.", "With spin–orbit coupling a gap in r²SCAN is usually too narrow, so it needn't be nearer the real one than the gap without."], "caution": "Some of these results are doubtful; see the notes after them.", "structure": {"cell": {"a": 9.993, "b": 10.683, "c": 15.686, "beta": 98.73}, "sites": [["Zn", "8f", 0.228, 0.4676, 0.2432], ["Au", "4a", 0, 0, 0], ["Au", "4c", 0.25, 0.25, 0], ["Au", "8f", 0.079, 0.3025, 0.5095], ["C", "8f", 0.0081, 0.3781, 0.0995], ["C", "8f", 0.0881, 0.0051, 0.3956], ["C", "8f", 0.1613, 0.2257, 0.6192], ["C", "8f", 0.2247, 0.3428, 0.8898], ["N", "8f", 0.0685, 0.4202, 0.1618], ["N", "8f", 0.1428, 0.0042, 0.3357], ["N", "8f", 0.2069, 0.1722, 0.681], ["N", "8f", 0.2131, 0.4003, 0.8266]], "relaxed_in": "r²SCAN", "starting_structure": "a measured one from the Crystallography Open Database", "slab": {"atoms": 132, "thickness_A": 21.8, "surface_cell": {"a": 7.31, "b": 15.69, "gamma": 95.9}}}, "values": {"mean_surface_energy_J_per_m2": null, "ionisation_energy_eV": null, "electron_affinity_eV": null}, "ground_state": {"method": "r²SCAN", "program": "dft", "energy_above_hull_meV_per_atom": 281, "magnetic_order": "none"}, "notes_on_the_results": {"notes": ["As cut, the slab has an electric field inside, from a polar cut or from charge that passes between its sides, and it wasn't relaxed. Another termination of this face needn't have one. Such a field tilts a slab's levels, and makes its energy depend on its thickness. So its figures are unreliable, and none is given as a value.", "The remaining notes are on the crystal's structure and ground state.", "Another structure of this formula, one from the Materials Project in space group P6_422, lies 8 meV per atom below the crystal.", "The ground state's band edges weren't searched for again with spin–orbit coupling, so its gap with that may be too wide."], "on_the_method": {"known_error": "None applies, since it gives no value."}}, "run_times": {"this_property": ["The learned potential PET-OMat, first guess at the structure, which DFT may not use (44 atoms): 16 s on 4 vCPUs (AMD EPYC).", "The learned potential PET-OMat, screening and relaxations of candidate slabs, 7 runs: from 7 s (at most 128 atoms) to 16 min (at most 200 atoms, 9 faces) on 16 vCPUs, summing to 37 min.", "r²SCAN single point, 23 runs: from 14 s (44 atoms, 18 k-points) to 28 min (132 atoms, 32 k-points, cell with vacuum) on 16 vCPUs (Intel Xeon), summing to 2.4 h.", "r²SCAN relaxation in a fixed cell (88 atoms, 9 k-points, cell with vacuum, 29 steps): 7.0 min on 16 vCPUs (Intel Xeon).", "r²SCAN single point with band energies (44 atoms, 12 k-points, bands at 1 k-point): 21 s on 16 vCPUs (Intel Xeon).", "r²SCAN single point with band energies (44 atoms, 9 k-points, bands at 1 k-point): 29 s on 4 vCPUs (Intel Xeon).", "HSE06 single point with band energies (44 atoms, 9 k-points, bands at 2 k-points): 34 s on 32 vCPUs (Intel Xeon).", "Together these used 51 vCPU-hours.", "These runs were for 7 cuts of its faces together."]}}